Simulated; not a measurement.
{"material": "amorphous SiO₂/largely crystalline HfO₂ with an oxide layer of 50% P and 50% Zr", "family": "dipole layers between amorphous silica and largely crystalline hafnia", "design": {"dopant": "Zr", "codopant": "P", "share": 50}, "added_cations_1e14_per_cm2": {"P": 3.63, "Zr": 3.63}, "method": "Learned potentials made this structure. NEP89 quenched the two films, and PET-MAD relaxed them, and then, with every mass set to 25 u, melted the middle of the stack at 5000 K, held it at 3200 K for 4.5 ps, cooled it to 1400 K in 9 ps and then to 100 K, and relaxed it. r²SCAN at 500 eV (PAW, Γ point, dipole correction) then relaxed it for up to 12 steps, towards 0.12 eV/Å. Atoms tagged 0 stayed where the potentials put them, and those tagged 2 moved as one body. The undoped stacks' and crystalline oxides' values were calculated beforehand in the DFT code, with the same PAW files. A threshold shift is the vacuum step of a blank, which is the same stack with a layer of HfO₂, less this stack's. In trials with P alone, no chain of bonds joined the silica to the hafnia in 3 of 16 cells. The shift of such a cell is that of two separate faces with the oxide between them, and not of a bonded gate stack.", "check_against_measurements": "This method missed its check: for six elements, differences between mean shifts were 0.32 V off, where 0.25 was allowed and predicting no change gives 0.44. That supports a large change's direction, and not its size. The other quantities are unchecked. No measured shift was compared for P. No measured shift was compared for Zr.", "limits": "There is no silicon channel, gate metal or fixed charge, and the layer was put at the interface by hand. The potentials have no explicit long-range electrostatics. PET-MAD's energies favour large dipoles more than r²SCAN's do, so it probably exaggerates differences between layers. The slab's free faces can set its gap. The melt's height is fixed by an assumed volume for each oxide, which the added thickness mostly repeats.", "note": "This is one small glass. Its step scatters from glass to glass by 0.6 to 1.2 V, depending on the layer, so only the mean of many is a prediction. A state's shares are as the DFT code divides it among the atoms, and another division would give other shares.", "zero_of_the_shifts": "The blank only adds HfO₂ to HfO₂, which should shift nothing, yet its vacuum step lies 0.26 ± 0.05 V from that of the stack with no layer, for an unknown cause. So the zero of these shifts is unsure by about that much, and those from the blank were mostly more negative than the measured ones.", "threshold_shift_of_all_cells_V": {"mean": -0.347, "standard_error": 0.082, "cells": 127, "mean_from_the_stack_with_no_layer": -0.082}, "r2SCAN": {"vacuum_step_hafnia_less_silica_eV": -1.032, "slab_gap_eV": 4.305, "highest_filled_state_shares": {"O": 0.92, "Si": 0.01, "Hf": 0.02, "P": 0.0, "Zr": 0.04}, "lowest_empty_state_shares": {"O": 0.4, "Si": 0.0, "Hf": 0.59, "P": 0.0, "Zr": 0.01}, "threshold_shift_V": -0.39, "largest_force_left_eV_per_angstrom": 0.098, "dopants": {"P": {"effective_coordination_number": 3.9, "oxygen_bond_angstrom": 1.534, "share_of_its_oxygens_on_Si": 0.31, "share_of_its_oxygens_on_Hf": 0.38}, "Zr": {"effective_coordination_number": 4.7, "oxygen_bond_angstrom": 2.04, "share_of_its_oxygens_on_Si": 0.15, "share_of_its_oxygens_on_Hf": 0.55}}, "Si_O_Si_bridges": 44, "oxygens_on_one_Si": 8, "O_O_bonds": 0}, "structure_from_the_learned_potentials": {"cell_angstrom": [10.5, 10.5, 30.0], "elements": "O O Si O O O O O O Si Si O Si Si Si O O O Si O O O Si O O O Si Si O O Si O O O Si O Si O O Si O O O O O Si O Si O Si Si O O Si Si Si O O O O O Si O O O O Si Si O O O O Hf Hf O Hf O O Hf O Hf O O Hf Hf O Hf O Hf O O O O O O Hf O O O O O Hf O Hf O O Hf Hf O O Hf O O O O O O O O O Hf O O O O Hf O O Hf Hf Hf O O Hf O Hf Hf O O O O O Hf O O O P O O P O O Zr O O O O O Zr O O Zr P O O Zr O P O O", "tags": "10000100011111010100010000011110100100011101110110011100100100010010101011121212111122212122221111112211112121212221212212112212111122222222112211111111111111111111111111", "positions_angstrom": [[5.372, 4.496, 10.227], [2.27, 1.735, 8.468], [4.449, 5.534, 6.27], [8.019, 7.15, 5.277], [8.524, 3.012, 6.502], [0.284, 4.837, 10.592], [5.318, 6.712, 5.529], [0.569, 9.319, 8.718], [6.514, 10.289, 7.768], [2.674, 0.745, 9.736], [0.467, 7.308, 12.147], [5.922, 8.291, 9.774], [0.312, 2.316, 12.464], [1.211, 10.226, 12.279], [6.81, 8.898, 8.585], [1.161, 5.286, 15.436], [5.598, 1.404, 5.905], [8.33, 9.073, 9.214], [6.651, 0.181, 6.17], [6.735, 7.722, 7.475], [9.37, 0.597, 7.921], [2.594, 10.107, 13.04], [8.494, 4.187, 7.614], [1.124, 5.967, 8.393], [9.398, 8.479, 6.968], [2.342, 7.92, 7.246], [1.857, 1.486, 6.88], [9.744, 3.662, 10.239], [3.971, 4.095, 12.247], [1.388, 6.363, 13.135], [5.925, 2.254, 14.135], [7.057, 4.287, 8.315], [4.623, 6.706, 11.494], [2.818, 5.676, 6.176], [5.484, 4.293, 8.66], [1.895, 2.676, 12.653], [4.62, 2.615, 6.402], [8.17, 0.663, 5.733], [8.886, 5.684, 7.198], [5.688, 7.947, 11.342], [0.361, 8.864, 12.431], [7.083, 7.272, 11.984], [1.88, 10.378, 6.648], [1.156, 7.188, 10.705], [9.71, 3.285, 13.204], [1.398, 5.788, 9.942], [4.791, 5.529, 7.865], [4.206, 5.206, 11.091], [3.572, 1.699, 10.778], [1.972, 9.331, 7.881], [1.638, 6.504, 6.926], [10.404, 2.343, 10.88], [0.174, 0.794, 12.956], [8.23, 3.777, 12.679], [9.27, 1.555, 6.598], [6.573, 7.714, 5.855], [9.439, 6.731, 12.231], [0.367, 1.914, 6.321], [4.869, 4.063, 5.67], [3.919, 9.866, 15.637], [4.868, 2.918, 8.004], [9.285, 6.987, 6.316], [3.149, 9.836, 8.873], [4.517, 1.841, 13.295], [9.59, 3.572, 8.642], [6.321, 9.27, 5.383], [3.459, 2.547, 12.199], [9.541, 9.507, 8.224], [1.525, 0.189, 10.748], [3.066, 2.214, 6.083], [2.87, 5.228, 10.189], [0.346, 6.641, 5.925], [4.874, 4.182, 20.654], [8.354, 4.248, 20.628], [8.187, 0.603, 19.081], [3.046, 0.726, 23.185], [6.488, 0.13, 21.031], [8.296, 9.818, 22.707], [4.633, 9.695, 20.577], [6.545, 7.413, 24.72], [1.154, 9.723, 20.647], [0.68, 9.567, 16.594], [10.041, 5.749, 21.079], [6.53, 1.668, 18.996], [10.046, 5.974, 23.197], [3.042, 4.6, 24.67], [8.3, 3.309, 24.293], [7.891, 8.114, 19.655], [4.798, 8.561, 24.291], [8.385, 5.576, 19.101], [1.298, 7.09, 22.904], [4.795, 1.845, 22.9], [4.797, 7.092, 22.902], [3.044, 9.85, 24.653], [4.672, 2.96, 18.905], [8.405, 9.872, 20.57], [4.971, 8.01, 14.248], [4.693, 0.509, 19.11], [6.357, 9.085, 16.332], [5.866, 3.319, 15.295], [10.045, 7.412, 24.719], [3.046, 5.973, 23.197], [2.949, 0.523, 21.024], [1.213, 4.332, 20.52], [2.977, 8.825, 17.701], [9.277, 7.528, 17.438], [6.545, 5.976, 23.194], [5.518, 4.23, 17.102], [10.05, 2.16, 24.713], [6.228, 0.622, 14.607], [8.296, 8.564, 24.292], [1.192, 5.839, 19.044], [8.301, 4.568, 22.714], [1.3, 1.844, 22.895], [1.292, 9.816, 22.706], [6.658, 3.03, 20.681], [6.548, 9.856, 24.663], [2.873, 8.521, 20.654], [4.802, 9.817, 22.707], [10.051, 4.602, 24.671], [3.052, 1.85, 19.348], [3.046, 2.156, 24.72], [6.531, 5.671, 21.007], [10.038, 3.27, 20.47], [4.792, 4.566, 22.714], [4.796, 3.309, 24.295], [3.59, 3.786, 16.631], [6.547, 4.603, 24.665], [4.404, 8.038, 16.1], [6.596, 6.642, 19.04], [9.821, 7.061, 19.419], [3.072, 5.718, 21.016], [8.295, 7.093, 22.902], [10.048, 0.725, 23.187], [6.546, 2.163, 24.716], [1.296, 8.56, 24.291], [6.546, 0.727, 23.188], [3.049, 7.41, 24.723], [10.046, 9.854, 24.662], [8.298, 1.844, 22.9], [10.057, 8.476, 20.859], [3.231, 6.386, 17.402], [1.299, 3.309, 24.293], [1.296, 4.565, 22.712], [5.33, 9.333, 11.987], [1.73, 3.294, 18.67], [1.408, 6.61, 14.701], [0.88, 8.501, 18.845], [8.341, 10.397, 15.782], [6.83, 0.003, 16.029], [10.12, 0.488, 21.086], [4.834, 5.451, 19.123], [9.344, 8.566, 15.899], [6.382, 1.033, 17.015], [0.193, 7.512, 14.87], [7.072, 2.717, 13.067], [8.357, 3.944, 11.063], [7.022, 3.395, 18.055], [4.425, 9.865, 13.74], [8.151, 7.597, 14.27], [2.675, 7.289, 15.072], [2.094, 4.776, 17.221], [8.096, 6.774, 13.022], [6.061, 6.221, 17.086], [1.682, 0.238, 18.681], [3.24, 6.949, 19.38], [5.102, 8.038, 19.474], [1.587, 9.43, 17.792], [3.013, 3.16, 20.88], [7.812, 5.256, 13.321]]}, "structure_after_r2SCAN": {"cell_angstrom": [10.5, 10.5, 30.0], "elements": "O O Si O O O O O O Si Si O Si Si Si O O O Si O O O Si O O O Si Si O O Si O O O Si O Si O O Si O O O O O Si O Si O Si Si O O Si Si Si O O O O O Si O O O O Si Si O O O O Hf Hf O Hf O O Hf O Hf O O Hf Hf O Hf O Hf O O O O O O Hf O O O O O Hf O Hf O O Hf Hf O O Hf O O O O O O O O O Hf O O O O Hf O O Hf Hf Hf O O Hf O Hf Hf O O O O O Hf O O O P O O P O O Zr O O O O O Zr O O Zr P O O Zr O P O O", "tags": "10000100011111010100010000011110100100011101110110011100100100010010101011121212111122212122221111112211112121212221212212112212111122222222112211111111111111111111111111", "positions_angstrom": [[5.364, 4.522, 10.221], [2.27, 1.735, 8.468], [4.449, 5.534, 6.27], [8.019, 7.15, 5.277], [8.524, 3.012, 6.502], [0.244, 4.857, 10.588], [5.318, 6.712, 5.529], [0.569, 9.319, 8.718], [6.514, 10.289, 7.768], [2.682, 0.752, 9.735], [0.44, 7.343, 12.106], [5.892, 8.339, 9.773], [0.343, 2.324, 12.47], [1.222, 10.223, 12.262], [6.81, 8.898, 8.585], [0.953, 5.284, 15.344], [5.598, 1.404, 5.905], [8.328, 9.068, 9.21], [6.651, 0.181, 6.17], [6.735, 7.722, 7.475], [9.37, 0.597, 7.921], [2.612, 10.027, 12.988], [8.494, 4.187, 7.614], [1.124, 5.967, 8.393], [9.398, 8.479, 6.968], [2.342, 7.92, 7.246], [1.857, 1.486, 6.88], [9.737, 3.649, 10.248], [4.0, 4.107, 12.25], [1.355, 6.406, 13.1], [5.853, 2.262, 14.2], [7.057, 4.287, 8.315], [4.577, 6.735, 11.466], [2.818, 5.676, 6.176], [5.484, 4.293, 8.66], [1.919, 2.703, 12.652], [4.62, 2.615, 6.402], [8.17, 0.663, 5.733], [8.886, 5.684, 7.198], [5.68, 7.944, 11.333], [0.311, 8.899, 12.365], [7.058, 7.167, 11.883], [1.88, 10.378, 6.648], [1.143, 7.204, 10.674], [9.724, 3.267, 13.221], [1.38, 5.788, 9.946], [4.791, 5.529, 7.865], [4.192, 5.219, 11.089], [3.581, 1.714, 10.768], [1.972, 9.331, 7.881], [1.638, 6.504, 6.926], [10.442, 2.352, 10.886], [0.232, 0.807, 12.978], [8.235, 3.74, 12.715], [9.27, 1.555, 6.598], [6.573, 7.714, 5.855], [9.418, 6.753, 12.178], [0.367, 1.914, 6.321], [4.869, 4.063, 5.67], [3.826, 9.835, 15.653], [4.868, 2.918, 8.004], [9.285, 6.987, 6.316], [3.149, 9.836, 8.873], [4.505, 1.835, 13.284], [9.59, 3.572, 8.642], [6.321, 9.27, 5.383], [3.476, 2.563, 12.191], [9.541, 9.507, 8.224], [1.527, 0.21, 10.738], [3.066, 2.214, 6.083], [2.843, 5.205, 10.205], [0.346, 6.641, 5.925], [4.482, 4.141, 20.649], [7.949, 4.221, 20.583], [7.841, 0.622, 19.132], [2.655, 0.672, 23.17], [6.106, 0.085, 21.008], [7.904, 9.763, 22.692], [4.241, 9.661, 20.571], [6.153, 7.358, 24.705], [0.786, 9.683, 20.626], [0.455, 9.559, 16.544], [9.653, 5.703, 21.058], [6.156, 1.629, 19.067], [9.654, 5.919, 23.182], [2.65, 4.545, 24.655], [7.908, 3.254, 24.278], [7.554, 8.118, 19.547], [4.406, 8.506, 24.276], [8.025, 5.582, 19.073], [0.906, 7.035, 22.889], [4.403, 1.79, 22.885], [4.405, 7.037, 22.887], [2.652, 9.795, 24.638], [4.301, 2.925, 18.899], [8.043, 9.829, 20.558], [4.867, 7.952, 14.303], [4.329, 0.476, 19.108], [6.237, 9.079, 16.372], [5.663, 3.305, 15.367], [9.653, 7.357, 24.704], [2.655, 5.918, 23.182], [2.566, 0.485, 21.01], [0.805, 4.28, 20.511], [2.693, 8.777, 17.688], [9.082, 7.449, 17.339], [6.154, 5.922, 23.179], [5.158, 4.222, 17.161], [9.658, 2.105, 24.698], [6.147, 0.632, 14.669], [7.905, 8.509, 24.276], [0.804, 5.786, 19.04], [7.91, 4.514, 22.699], [0.909, 1.789, 22.88], [0.9, 9.761, 22.691], [6.248, 2.986, 20.744], [6.157, 9.801, 24.648], [2.494, 8.478, 20.644], [4.41, 9.762, 22.692], [9.659, 4.547, 24.656], [2.682, 1.822, 19.332], [2.654, 2.102, 24.705], [6.161, 5.651, 20.988], [9.626, 3.236, 20.442], [4.4, 4.511, 22.699], [4.404, 3.254, 24.28], [3.258, 3.748, 16.631], [6.155, 4.548, 24.65], [4.253, 7.978, 16.127], [6.242, 6.639, 19.064], [9.491, 7.013, 19.371], [2.698, 5.665, 20.998], [7.903, 7.038, 22.887], [9.656, 0.67, 23.172], [6.154, 2.108, 24.701], [0.905, 8.505, 24.276], [6.154, 0.672, 23.173], [2.657, 7.355, 24.708], [9.654, 9.799, 24.647], [7.906, 1.789, 22.885], [9.7, 8.421, 20.815], [2.817, 6.299, 17.443], [0.907, 3.254, 24.278], [0.905, 4.51, 22.696], [5.426, 9.307, 12.074], [1.353, 3.249, 18.665], [1.282, 6.619, 14.668], [0.554, 8.486, 18.804], [8.216, 10.426, 15.903], [6.7, 0.008, 16.113], [9.752, 0.433, 21.071], [4.478, 5.408, 19.106], [9.171, 8.544, 15.85], [6.174, 1.028, 17.071], [0.09, 7.555, 14.797], [7.066, 2.734, 13.199], [8.345, 3.865, 11.09], [6.647, 3.437, 18.192], [4.411, 9.832, 13.788], [8.049, 7.614, 14.174], [2.558, 7.243, 15.105], [1.716, 4.699, 17.192], [8.073, 6.753, 12.952], [5.649, 6.272, 17.089], [1.38, 0.208, 18.643], [2.879, 6.894, 19.378], [4.739, 7.997, 19.511], [1.312, 9.391, 17.773], [2.63, 3.114, 20.874], [7.848, 5.245, 13.308]]}, "run_times": ["melt and quench of 2 cells with the learned potential PET-MAD, 64 runs (170 atoms): 2,089 to 5,265 s each on 4 vCPUs (AMD EPYC, Intel Xeon).", "r²SCAN relaxation, 128 runs (170 atoms): 126 to 1,198 s each on 16 vCPUs (AMD EPYC, Intel Xeon).", "HSE06 single point, 4 runs (170 atoms): 763 to 935 s each on 16 vCPUs (Intel Xeon)."]}